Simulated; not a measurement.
{"formula": "K3Ag3As2", "space_group": "R-3m", "property": "relaxed structure and formation energy", "method": {"name": "r²SCAN+rVV10", "program": "dft", "known_error": "On compounds with a large volume per atom in our tests, it missed measured formation enthalpies by 0.06 eV per atom and volumes by 1.7% on average. Its competing phases and elements may have used one too. Put on one zero, their energies agreed within 0.13 meV per atom in nine of ten, but about one magnetic run in fifty ended in another state."}, "notes": ["A learned potential took the relaxation's first steps, and DFT finished it. No distortion of lower symmetry was looked for, except any that an order of spins or orbitals brings, so the crystal may be unstable against one.", "The hull is built from a list of measured and predicted phases of these elements, in the same method. Most of those were relaxed by a learned potential and then loosely by DFT, which in a few left the potential's cell as it was.", "In our tests the cohesive energies of 22 transition metals missed by 0.4 eV per atom on average, and a compound carries its elements' errors in proportion.", "A label such as K1 counts that element's sites, in the structure's order.", "The formation energy is relative to bcc K, fcc Ag and grey As.", "Our list of phases has no other structure of this formula, so none was compared.", "The gap in r²SCAN+rVV10 is typically 20 to 30% too narrow, by our tests."], "structure": {"cell": {"a": 5.909, "c": 21.313}, "sites": [["K", "3a", 0, 0, 0], ["K", "6c", 0, 0, 0.4089], ["Ag", "9d", 0.5, 0, 0.5], ["As", "6c", 0, 0, 0.2557]], "relaxed_in": "r²SCAN+rVV10", "before_relaxation": {"source": "a measured one from the Crystallography Open Database", "space_group": "R-3m", "cell": {"a": 5.99, "c": 21.35}, "sites": [["K", "3a", 0, 0, 0], ["K", "6c", 0, 0, 0.4074], ["Ag", "9d", 0.5, 0, 0.5], ["As", "6c", 0, 0, 0.2544]]}}, "values": {"formation_energy_eV_per_atom": -0.422, "energy_above_hull_meV_per_atom": 0, "cohesive_energy_eV_per_atom": 2.72, "band_gap_eV": 1.29, "gap_is_direct": true, "least_direct_gap_eV": 1.29, "density_g_per_cm3": 4.57, "volume_Å3_per_atom": 26.86, "magnetic_order": "none", "dimensions_of_bonding": 3, "is_polar": false, "nearest_neighbours_Å": {"Ag–As": 2.55, "K–As": 3.27, "K–K": 3.77}, "neighbours": {"K1": "6 K at 3.77 Å, 6 As at 3.79 Å and 6 Ag at 3.94 Å [KAs₆ octahedron, angles 78 to 102°]", "K2": "4 As (1 at 3.27 and 3 at 3.41 Å), 6 Ag at 3.54 Å and 4 K (3 at 3.77 and 1 at 3.88 Å)", "Ag": "2 As at 2.55 Å (180° apart), 4 Ag at 2.95 Å and 6 K (4 at 3.54 and 2 at 3.94 Å)", "As": "3 Ag at 2.55 Å and 7 K (1 at 3.27, 3 at 3.41 and 3 at 3.79 Å)"}, "lowest_mixture_of_other_formulas": [{"formula": "K2AgAs", "space_group": "Cmcm", "share_of_atoms": 0.5, "formation_energy_eV_per_atom": -0.486, "structure_is_from": "the Materials Project"}, {"formula": "KAs", "space_group": "P2_12_12_1", "share_of_atoms": 0.25, "formation_energy_eV_per_atom": -0.592, "structure_is_from": "the Materials Project"}, {"formula": "Ag", "share_of_atoms": 0.25}], "energy_above_that_mixture_meV_per_atom": -31}, "measured": ["Measured at an unlisted temperature: a = 5.990 Å and c = 21.350 Å (Zeitschrift für Naturforschung B 34, 1033, 1979; COD 7209371). The relaxed volume is 2.9% smaller. In the measured cell, the relaxed fractional coordinates put every atom within 0.04 Å of its measured place.", "Measured: volume 27.64 Å³/atom (diffraction)."], "notes_on_the_results": {"notes": ["The relaxed crystal is itself among the listed phases, one from the Materials Project, and the Materials Project or the COD lists a sample in its space group.", "No moments survive from a start with parallel spins.", "The band gap is direct, at the zone-boundary point k = (0, 0, 1.5). Here k is in the reciprocal axes of the conventional cell."]}, "run_times": {"relaxation_and_ground_state": ["r²SCAN+rVV10 single point, 2 runs (8 atoms): 11 s (50 k-points, spin-polarised) and 12 s (196 k-points) on 4 vCPUs (AMD EPYC).", "r²SCAN+rVV10 relaxation (8 atoms, 50 k-points, 5 steps): 7 s on 4 vCPUs (AMD EPYC).", "r²SCAN+rVV10 single point with band energies, 2 runs (8 atoms, 50 k-points): 4 s (bands at 12 k-points) and 12 s (bands at 48 k-points) on 4 vCPUs (AMD EPYC).", "Together these used 3.1 vCPU-minutes."]}}